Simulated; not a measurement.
{"formula": "Cs6HI3Cl2", "space_group": "C2/m", "property": "effective masses", "method": {"name": "r²SCAN+rVV10 without spin–orbit coupling or phonons, as the bare bands' conductivity masses, averaged over each edge's carriers at 300 K", "program": "The DFT code and BoltzTraP2 26.3.1", "known_error": "We have no test on bands as narrow as its holes', whose masses depend strongly on the functional, and whose real carriers often hop as small polarons, while in our tests the electrons' masses of 12 semiconductors were 8% off HSE06's."}, "notes": ["A carrier's mass is the harmonic mean over directions.", "The distance to the next band is the least at one k-point, among the states within 0.1 eV of the edge.", "A density-of-states mass gives the effective density of states at 300 K, and can lie under the conductivity mass where a band isn't parabolic.", "Coordinates of k are in the reciprocal axes of the conventional cell.", "The remaining notes are on the crystal's structure and ground state.", "The gap in r²SCAN+rVV10 is typically 20 to 30% too narrow, by our tests."], "caution": "Some of these results are doubtful; see the notes after them.", "structure": {"cell": {"a": 8.808, "b": 15.23, "c": 8.85, "beta": 109.4}, "sites": [["Cs", "4i", 0.2492, 0, 0.7827], ["Cs", "8j", 0.2303, 0.1604, 0.2107], ["H", "2a", 0, 0, 0], ["I", "2d", 0, 0.5, 0.5], ["I", "4h", 0, 0.1728, 0.5], ["Cl", "4g", 0, 0.3347, 0]], "relaxed_in": "r²SCAN+rVV10", "starting_structure": "a calculated one from the Alexandria database"}, "values": {"electron_mass_mₑ": 0.69, "electron_masses_by_direction_mₑ": {"at 10° from a": 0.63, "along b": 0.7, "at 10° from the normal to the ab plane": 0.77}, "electron_density_of_states_mass_mₑ": 1.5, "effective_density_of_conduction_states_at_300_K_per_cm3": 4.7e+19, "conduction_bottom_at": "zone-boundary point k = (0.5, 0.5, −0.5)", "distance_to_the_next_conduction_band_eV": 0.17, "hole_mass_mₑ": 22, "hole_masses_by_direction_mₑ": {"at 12° from [10−1]": 12, "at 12° from [101]": 33, "along b": 49}, "hole_density_of_states_mass_mₑ": 13, "effective_density_of_valence_states_at_300_K_per_cm3": 1.1e+21, "valence_top_at": "zone-boundary point k = (0, 0, 0.5)", "distance_to_the_next_valence_band_eV": 1.0}, "ground_state": {"method": "r²SCAN+rVV10", "program": "dft", "energy_above_hull_meV_per_atom": 53, "magnetic_order": "none"}, "notes_on_the_results": {"notes": ["HSE06 puts the conduction bottom at Γ, so the electrons' masses may differ from these."]}, "run_times": {"this_property": ["r²SCAN+rVV10 single point with band energies, 6 runs (12 atoms, 3×3×3 k-mesh): from 5 s (bands at 40 k-points) to 50 s (bands at 320 k-points) on 16 vCPUs, summing to 2.1 min.", "BoltzTraP2, band interpolation and Boltzmann transport (12 atoms, 4 bands, 523 irreducible k-points): 17 s on 4 vCPUs (AMD EPYC).", "Together these used 34 vCPU-minutes."]}}